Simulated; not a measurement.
{"material": "Ag(001) on VC(110) (rock salt structure)", "family": "metal films on conducting carbides and nitrides", "design": {"metal": "Ag(001)", "substrate": "VC(110)"}, "interface": "Ag(001) on VC(110) (rock salt structure)", "metal_structure": "fcc", "model": "A clean film on a clean face, at 0 K. It is strained to a common cell with at least six of its atoms to a layer, and never to a smaller one or a multiple of that, even where the two lattices match, so it usually meets the face at many different sites. The work of adhesion is the work to part them, or twice the metal's surface energy if that is less. The contact angle follows from it by the Young–Dupré equation.", "method": "r²SCAN+rVV10 with PAW at 450 eV, in the DFT code. The learned potential PET-MAD searched for the face's reconstruction and the film's placing, and DFT relaxed the lowest that it found, with the ceramic's lower half held and the film's outer layers rigid. There is no dipole correction. The ceramic's surface energy is that of the lowest reconstruction that PET-MAD found in short searches of the face's smallest cell and of larger ones, by r²SCAN+rVV10, with its own PAW datasets and a smooth cutoff centred on 390 eV. It was relaxed on the slab's top, and the underside's share was taken off, so that the value is for a slab with it on both faces. A longer search might lower it. Each material's crystal, the ceramic's surface energy, the metal's and an insulator's band edges were calculated once beforehand, and aren't among this design's timed runs. The crystals and edges are from the DFT code, and a surface energy whose method isn't given above is from the DFT code.", "check_against_measurements": {"summary": "The work of adhesion was compared with published wetting, mostly read at second hand (Samsonov 1980, Xiao 1996, Nicholas 1998, Frage 2002, and others). Nearly all is of liquid drops, whose works were divided by 0.78, the median ratio of the liquids' measured tensions to the calculated surface energies. Only six pairs on these crystals were scored, too few for a verdict. Changes between Ag, Cu, Co and Ni on TiN were 0.89 J/m² off, against 1.68 for predicting none. The one change of substrate was 2.7 J/m² off, against a single doubtful angle for Co on ZrN, so the least change is supported only for a change of metal. On TiN and TiC, Ag, Cu, Co and Sn came out 0.5 to 1.2 J/m² too high. Pairs that reacted in the laboratory or were disputed were left out, though some are allowed here, such as Co on TiC. The angle was not scored, and the height is unchecked. Those six are all on the rock salt structure. Two that were found later, Cu on Mo₂C and Ag on Ti₂SnC, were missed by 0.1 and 0.2 J/m². The second was calculated to wet fully, so its value is just twice silver's surface energy. The other structures are unchecked, as are films of Sb, Bi and compounds.", "properties": {"work of adhesion": {"bar": "missed, with an error in a change of 1.30 J/m² where at most 0.45 was allowed, on 4 independent changes where 8 were needed", "least_change_taken_as_resolved": "1.5 J/m²"}}}, "caution": "Some of these results are doubtful; see the notes after them.", "work_of_adhesion_J_per_m2": null, "work_to_part_J_per_m2": null, "work_to_part_before_sides_relax_J_per_m2": null, "work_to_part_by_PET_MAD_J_per_m2": null, "given_back_as_sides_relax_J_per_m2": null, "contact_angle_degrees": null, "metal_surface_energy_J_per_m2": 1.29, "ceramic_surface_energy_mean_of_both_faces_J_per_m2": 3.3, "first_layer_above_highest_ceramic_atom_angstrom": 2.06, "first_layer_to_nearest_ceramic_atom": {"Ag–C": {"least_angstrom": 2.15, "mean_angstrom": 2.54, "film_atoms": 9, "film_atoms_near_the_least": 5, "near_means_within_angstrom": 0.35}, "Ag–V": {"least_angstrom": 2.64, "mean_angstrom": 2.81, "film_atoms": 9, "film_atoms_near_the_least": 6, "near_means_within_angstrom": 0.35}}, "in_the_top_angstrom_of_a_cell_of_the_bare_face": "1 C and 1 V, for the reconstruction under the film", "area_angstrom2": 72.7, "film_principal_strains": [0.0154, -0.0426], "angle_as_laid_between_film_shortest_in_plane_bond_and_face_shortest_repeat_degrees": 19.5, "k_mesh": [3, 3, 1], "structure_relaxed_by_PET_MAD": {"cell_angstrom": [[2.926, 8.277, 0.0], [-8.779, 0.0, 0.0], [0.0, 0.0, 26.813]], "elements": ["C", "C", "C", "C", "C", "C", "V", "V", "V", "V", "V", "V", "C", "C", "C", "C", "C", "C", "V", "V", "V", "V", "V", "V", "C", "C", "C", "C", "C", "C", "V", "V", "V", "V", "V", "V", "C", "C", "C", "C", "C", "C", "V", "V", "V", "V", "V", "V", "C", "C", "C", "C", "C", "C", "V", "V", "V", "V", "V", "V", "C", "C", "C", "C", "C", "C", "V", "V", "V", "V", "V", "V", "Ag", "Ag", "Ag", "Ag", "Ag", "Ag", "Ag", "Ag", "Ag", "Ag", "Ag", "Ag", "Ag", "Ag", "Ag", "Ag", "Ag", "Ag", "Ag", "Ag", "Ag", "Ag", "Ag", "Ag", "Ag", "Ag", "Ag", "Ag", "Ag", "Ag", "Ag", "Ag", "Ag", "Ag", "Ag", "Ag"], "positions_angstrom": [[-5.851, 2.072, 5.5], [-5.851, 6.21, 5.5], [-2.925, 2.072, 5.5], [-2.925, 6.21, 5.5], [0.002, 2.072, 5.5], [0.002, 6.21, 5.5], [-5.851, 0.001, 5.727], [-5.851, 4.139, 5.727], [-2.925, 0.001, 5.727], [-2.925, 4.139, 5.727], [-8.777, 0.001, 5.727], [0.001, 4.139, 5.727], [-4.389, 0.001, 6.979], [-4.389, 4.14, 6.979], [-1.462, 0.001, 6.979], [-1.462, 4.14, 6.979], [-7.315, 0.001, 6.979], [-7.315, 4.14, 6.979], [-4.388, 2.07, 6.954], [-4.388, 6.209, 6.954], [-1.462, 2.07, 6.954], [-1.462, 6.209, 6.954], [-7.314, 2.07, 6.954], [1.464, 6.209, 6.954], [-5.852, 2.069, 8.469], [-5.852, 6.207, 8.469], [-2.926, 2.069, 8.469], [-2.926, 6.207, 8.469], [-0.0, 2.069, 8.469], [0.0, 6.207, 8.469], [-5.852, 0.0, 8.469], [-5.852, 4.138, 8.469], [-2.926, 0.0, 8.469], [-2.926, 4.138, 8.469], [0.0, 0.0, 8.469], [0.0, 4.138, 8.469], [-4.388, -0.0, 9.925], [-4.384, 4.137, 9.926], [-1.46, -0.002, 9.93], [-1.469, 4.137, 9.927], [-7.318, 0.001, 9.929], [1.462, 4.137, 9.92], [-4.388, 2.072, 9.922], [-4.391, 6.204, 9.922], [-1.464, 2.074, 9.924], [-1.466, 6.205, 9.919], [-7.313, 2.073, 9.921], [1.458, 6.206, 9.918], [-5.837, 2.067, 11.428], [-5.869, 6.205, 11.427], [-2.913, 2.058, 11.433], [-2.942, 6.213, 11.428], [0.014, 2.067, 11.431], [-0.019, 6.207, 11.423], [-5.871, 0.005, 11.423], [-5.84, 4.137, 11.43], [-2.912, -0.006, 11.422], [-2.93, 4.135, 11.484], [-8.777, -0.0, 11.465], [-0.022, 4.135, 11.434], [-4.392, -0.005, 12.93], [-4.392, 4.135, 12.938], [-1.453, -0.018, 12.946], [-1.47, 4.136, 12.945], [-7.32, 0.004, 12.937], [-7.32, 4.139, 12.88], [-4.365, 2.035, 12.691], [-4.417, 6.229, 12.684], [-1.44, 2.044, 12.69], [-1.493, 6.242, 12.683], [-7.292, 2.097, 12.691], [1.433, 6.184, 12.682], [-1.848, 11.633, 15.024], [0.692, 10.636, 15.194], [-5.491, 9.715, 15.079], [-2.879, 8.753, 14.802], [-0.168, 7.859, 14.818], [-6.301, 6.986, 15.048], [-3.725, 6.002, 15.218], [1.742, 13.264, 15.041], [-4.431, 12.479, 15.034], [-2.675, 13.393, 17.183], [-0.057, 12.452, 17.245], [2.57, 11.539, 17.193], [-3.612, 10.627, 17.089], [-1.084, 9.656, 17.093], [1.538, 8.744, 17.164], [-4.573, 7.909, 17.17], [-1.95, 6.98, 17.112], [0.59, 6.03, 17.085], [-1.842, 11.542, 19.276], [0.759, 10.622, 19.276], [-5.418, 9.703, 19.276], [-2.817, 8.783, 19.276], [-0.216, 7.864, 19.276], [-6.394, 6.944, 19.276], [-3.793, 6.024, 19.276], [1.735, 13.381, 19.276], [-4.443, 12.462, 19.276], [-2.655, 13.381, 21.313], [-0.054, 12.462, 21.313], [2.547, 11.542, 21.313], [-3.63, 10.622, 21.313], [-1.029, 9.703, 21.313], [1.572, 8.783, 21.313], [-4.606, 7.864, 21.313], [-2.005, 6.944, 21.313], [0.597, 6.024, 21.313]]}, "structure_relaxed_by_DFT": {"cell_angstrom": [[2.926, 8.277, 0.0], [-8.779, 0.0, 0.0], [0.0, 0.0, 26.813]], "elements": ["C", "C", "C", "C", "C", "C", "V", "V", "V", "V", "V", "V", "C", "C", "C", "C", "C", "C", "V", "V", "V", "V", "V", "V", "C", "C", "C", "C", "C", "C", "V", "V", "V", "V", "V", "V", "C", "C", "C", "C", "C", "C", "V", "V", "V", "V", "V", "V", "C", "C", "C", "C", "C", "C", "V", "V", "V", "V", "V", "V", "C", "C", "C", "C", "C", "C", "V", "V", "V", "V", "V", "V", "Ag", "Ag", "Ag", "Ag", "Ag", "Ag", "Ag", "Ag", "Ag", "Ag", "Ag", "Ag", "Ag", "Ag", "Ag", "Ag", "Ag", "Ag", "Ag", "Ag", "Ag", "Ag", "Ag", "Ag", "Ag", "Ag", "Ag", "Ag", "Ag", "Ag", "Ag", "Ag", "Ag", "Ag", "Ag", "Ag"], "positions_angstrom": [[-5.851, 2.072, 5.5], [-5.851, 6.21, 5.5], [-2.925, 2.072, 5.5], [-2.925, 6.21, 5.5], [0.002, 2.072, 5.5], [0.002, 6.21, 5.5], [-5.851, 0.001, 5.727], [-5.851, 4.139, 5.727], [-2.925, 0.001, 5.727], [-2.925, 4.139, 5.727], [-8.777, 0.001, 5.727], [0.001, 4.139, 5.727], [-4.389, 0.001, 6.979], [-4.389, 4.14, 6.979], [-1.462, 0.001, 6.979], [-1.462, 4.14, 6.979], [-7.315, 0.001, 6.979], [-7.315, 4.14, 6.979], [-4.388, 2.07, 6.954], [-4.388, 6.209, 6.954], [-1.462, 2.07, 6.954], [-1.462, 6.209, 6.954], [-7.314, 2.07, 6.954], [1.464, 6.209, 6.954], [-5.852, 2.069, 8.469], [-5.852, 6.207, 8.469], [-2.926, 2.069, 8.469], [-2.926, 6.207, 8.469], [0.0, 2.069, 8.469], [0.0, 6.207, 8.469], [-5.852, 0.0, 8.469], [-5.852, 4.138, 8.469], [-2.926, 0.0, 8.469], [-2.926, 4.138, 8.469], [0.0, 0.0, 8.469], [0.0, 4.138, 8.469], [-4.388, 0.0, 9.917], [-4.385, 4.139, 9.919], [-1.462, -0.002, 9.921], [-1.468, 4.136, 9.919], [-7.317, 0.002, 9.92], [1.463, 4.138, 9.915], [-4.382, 2.072, 9.92], [-4.395, 6.205, 9.912], [-1.459, 2.07, 9.916], [-1.471, 6.202, 9.918], [-7.31, 2.069, 9.916], [1.456, 6.205, 9.915], [-5.837, 2.071, 11.404], [-5.866, 6.211, 11.396], [-2.911, 2.066, 11.406], [-2.94, 6.214, 11.4], [0.013, 2.069, 11.4], [-0.015, 6.21, 11.401], [-5.857, 0.008, 11.389], [-5.843, 4.141, 11.396], [-2.918, -0.0, 11.39], [-2.926, 4.139, 11.415], [-8.775, 0.004, 11.396], [-0.011, 4.138, 11.394], [-4.393, 0.001, 12.931], [-4.383, 4.144, 12.935], [-1.448, -0.013, 12.963], [-1.469, 4.14, 12.938], [-7.327, 0.011, 12.951], [-7.315, 4.142, 12.882], [-4.365, 2.054, 12.672], [-4.414, 6.227, 12.667], [-1.437, 2.055, 12.676], [-1.488, 6.228, 12.666], [-7.297, 2.092, 12.669], [1.444, 6.193, 12.664], [-1.847, 11.634, 15.037], [0.679, 10.612, 15.185], [-5.488, 9.722, 15.068], [-2.868, 8.758, 14.784], [-0.15, 7.847, 14.798], [-6.284, 6.978, 15.041], [-3.709, 6.004, 15.201], [1.742, 13.252, 15.051], [-4.43, 12.48, 15.026], [-2.665, 13.396, 17.145], [-0.055, 12.447, 17.207], [2.567, 11.534, 17.157], [-3.621, 10.622, 17.055], [-1.088, 9.652, 17.069], [1.546, 8.748, 17.139], [-4.564, 7.903, 17.14], [-1.941, 6.968, 17.076], [0.605, 6.034, 17.048], [-1.839, 11.541, 19.209], [0.762, 10.621, 19.209], [-5.415, 9.702, 19.209], [-2.814, 8.782, 19.209], [-0.213, 7.862, 19.209], [-6.391, 6.943, 19.209], [-3.79, 6.023, 19.209], [1.738, 13.38, 19.209], [-4.44, 12.461, 19.209], [-2.652, 13.38, 21.247], [-0.05, 12.461, 21.247], [2.551, 11.541, 21.247], [-3.627, 10.621, 21.247], [-1.026, 9.702, 21.247], [1.575, 8.782, 21.247], [-4.602, 7.862, 21.247], [-2.001, 6.943, 21.247], [0.6, 6.023, 21.247]]}, "notes_on_the_results": {"warnings": ["The film wasn't laid on the reconstruction whose surface energy is given, but on a costlier one. On the lower one its height, its structure and any barrier could differ a good deal."], "why_null": "Values of work_of_adhesion_J_per_m2, work_to_part_J_per_m2, work_to_part_before_sides_relax_J_per_m2, work_to_part_by_PET_MAD_J_per_m2, given_back_as_sides_relax_J_per_m2 and contact_angle_degrees that aren't known to be sound are left out."}, "run_times": ["search of a film's placings with PET-MAD (108 atoms): 41 s on 16 vCPUs (AMD EPYC).", "r²SCAN+rVV10 relaxation of a slab, 5 runs (36 to 108 atoms): 22 to 213 s each on 16 vCPUs (AMD EPYC, Intel Xeon)."]}